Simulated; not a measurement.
{"formula": "Ce3Rh2Si2", "space_group": "Pbcm", "property": "relaxed structure and formation energy", "method": {"name": "r²SCAN", "program": "dft", "known_error": "On alloys and other crystals with few anions or none in our tests, it missed measured formation enthalpies by 0.05 eV per atom and volumes by 1.5% on average. Its competing phases and elements may have used any of our builds. Put on one zero, their energies agreed within 0.13 meV per atom in nine of ten, but about one magnetic run in fifty ended in another state."}, "notes": ["A learned potential took the relaxation's first steps, and DFT finished it. No distortion of lower symmetry was looked for, except any that an order of spins or orbitals brings, so the crystal may be unstable against one.", "The hull is built from a list of measured and predicted phases of these elements, in the same method. Most of those were relaxed by a learned potential and then loosely by DFT, which in a few left the potential's cell as it was.", "In our tests the cohesive energies of 22 transition metals missed by 0.4 eV per atom on average, and a compound carries its elements' errors in proportion.", "The states at the Fermi level are averaged over about 0.1 eV.", "A label such as Ce1 counts that element's sites, in the structure's order.", "The formation energy is relative to fcc Ce, fcc Rh and diamond Si.", "Our list of phases has no other structure of this formula, so none was compared.", "r²SCAN leaves the 4f electron of trivalent Ce at the Fermi level, which can make an insulator a metal. A partly filled 4f shell has several states in r²SCAN, and a calculation can end in one that is up to 0.1 eV per atom above the lowest.", "r²SCAN can give a metal moments that are too large, or that the real one lacks, and can choose the wrong order.", "The moment on Ce is the spin alone, without the orbital moment, which opposes the spin and is usually larger."], "structure": {"cell": {"a": 5.644, "b": 7.991, "c": 13.157}, "sites": [["Ce", "4d", 0.1434, 0.2479, 0.25], ["Ce", "8e", 0.3552, 0.6064, 0.5989], ["Rh", "8e", 0.1234, 0.537, 0.0909], ["Si", "4c", 0.1412, 0.25, 0], ["Si", "4d", 0.3491, 0.6017, 0.25]], "relaxed_in": "r²SCAN", "before_relaxation": {"source": "a calculated one from the Materials Project", "space_group": "Pbcm", "cell": {"a": 5.547, "b": 7.953, "c": 13.174}, "sites": [["Ce", "4d", 0.1442, 0.2415, 0.25], ["Ce", "8e", 0.3581, 0.6115, 0.5994], ["Rh", "8e", 0.1225, 0.5343, 0.0926], ["Si", "4c", 0.1466, 0.25, 0], ["Si", "4d", 0.3544, 0.5961, 0.25]]}}, "values": {"formation_energy_eV_per_atom": -0.912, "energy_above_hull_meV_per_atom": 0, "cohesive_energy_eV_per_atom": 5.5, "band_gap_eV": 0.0, "states_at_fermi_level_per_eV_per_atom": 1.03, "unenhanced_sommerfeld_coefficient_mJ_per_K2_per_mol_of_atoms": 2.42, "density_g_per_cm3": 7.64, "volume_Å3_per_atom": 21.19, "magnetic_order": "antiferromagnetic", "kind_of_order_is_decided_in_this_method": true, "net_moment_μB_per_formula_unit": 0.0, "dimensions_of_bonding": 3, "is_polar": false, "nearest_neighbours_Å": {"Rh–Si": 2.5, "Ce–Rh": 2.87, "Ce–Si": 3.02}, "neighbours": {"Ce1": "5 Si at 3.02 to 3.29 Å, 4 Rh (2 at 3.08 and 2 at 3.12 Å) and 6 Ce (2 at 3.64, 2 at 3.65 and 2 at 3.66 Å)", "Ce2": "4 Rh at 2.87 to 3.16 Å, 5 Si at 3.07 to 3.36 Å and 6 Ce at 3.47 to 3.98 Å", "Rh": "3 Si (1 at 2.50, 1 at 2.56 and 1 at 2.59 Å), 1 Rh at 2.83 Å and 6 Ce at 2.87 to 3.16 Å", "Si1": "4 Rh (2 at 2.56 and 2 at 2.59 Å) and 8 Ce at 3.29 to 3.36 Å [distorted icosahedron]", "Si2": "2 Rh at 2.50 Å (113° apart) and 7 Ce at 3.02 to 3.09 Å"}, "lowest_mixture_of_other_formulas": [{"formula": "Ce4Rh4Si3", "space_group": "C2/c", "share_of_atoms": 0.524, "formation_energy_eV_per_atom": -0.992, "structure_is_from": "the Materials Project"}, {"formula": "Ce3RhSi2", "space_group": "Pnma", "share_of_atoms": 0.429, "formation_energy_eV_per_atom": -0.813, "structure_is_from": "Alexandria"}, {"formula": "CeRh", "space_group": "Cmcm", "share_of_atoms": 0.048, "formation_energy_eV_per_atom": -0.794, "structure_is_from": "the Materials Project"}], "energy_above_that_mixture_meV_per_atom": -6}, "notes_on_the_results": {"notes": ["The relaxed crystal is itself among the listed phases, one from the Materials Project, and the Materials Project or the COD lists a sample in its space group."]}, "run_times": {"relaxation_and_ground_state": ["The learned potential PET-MAD, first guess at the structure, which DFT may not use (28 atoms): 25 s on 4 vCPUs (AMD EPYC).", "r²SCAN single point (28 atoms, 16 k-points, spin-polarised): 58 s on 4 vCPUs (AMD EPYC).", "r²SCAN single point, 73 runs: from 15 s (28 atoms, 105 k-points, light settings) to 6.9 min (28 atoms, 105 k-points, spin-polarised, light settings) on 16 vCPUs (AMD EPYC), summing to 2.7 h.", "r²SCAN relaxation, 2 runs (28 atoms, spin-polarised): 1.9 min (105 k-points, 7 steps) and 3.0 min (150 k-points, 4 steps) on 16 vCPUs (AMD EPYC).", "r²SCAN single point with band energies (28 atoms, 150 k-points, bands at 102 k-points, spin-polarised): 3.2 min on 16 vCPUs (AMD EPYC).", "Together these used 45 vCPU-hours."]}}